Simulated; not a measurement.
{"formula": "Ag2InGeSe4", "space_group": "Pmn2_1", "property": "relaxed structure and formation energy", "method": {"name": "r²SCAN+rVV10", "program": "dft"}, "notes": ["A learned potential took the relaxation's first steps, and DFT finished it. No distortion of lower symmetry was looked for, except any that an order of spins or orbitals brings, so the crystal may be unstable against one.", "The hull is built from a list of measured and predicted phases of these elements, in the same method. Most of those were relaxed by a learned potential and then loosely by DFT, which in a few left the potential's cell as it was.", "In our tests the cohesive energies of 22 transition metals missed by 0.4 eV per atom on average, and a compound carries its elements' errors in proportion.", "The states at the Fermi level are averaged over about 0.1 eV.", "A label such as Se1 counts that element's sites, in the structure's order.", "The formation energy is relative to fcc Ag, fcc In, diamond Ge and trigonal Se.", "Our list of phases has no other structure of this formula, so none was compared."], "structure": {"cell": {"a": 8.957, "b": 7.06, "c": 6.717}, "sites": [["Ag", "4b", 0.2518, 0.188, 0], ["In", "2a", 0, 0.6645, 0.0144], ["Ge", "2a", 0, 0.3199, 0.5145], ["Se", "2a", 0, 0.3161, 0.1496], ["Se", "2a", 0, 0.6491, 0.6187], ["Se", "4b", 0.2437, 0.1775, 0.6085]], "relaxed_in": "r²SCAN+rVV10", "before_relaxation": {"source": "a calculated one from the Alexandria database", "space_group": "Pmn2_1", "cell": {"a": 8.839, "b": 7.364, "c": 6.93}, "sites": [["Ag", "4b", 0.2499, 0.1813, 0], ["In", "2a", 0, 0.6608, 0.0125], ["Ge", "2a", 0, 0.3284, 0.5163], ["Se", "2a", 0, 0.3269, 0.1514], ["Se", "2a", 0, 0.652, 0.6258], ["Se", "4b", 0.2471, 0.1705, 0.6161]]}}, "values": {"formation_energy_eV_per_atom": -0.285, "energy_above_hull_meV_per_atom": 96, "cohesive_energy_eV_per_atom": 3.27, "band_gap_eV": 0.0, "states_at_fermi_level_per_eV_per_atom": 0.16, "unenhanced_sommerfeld_coefficient_mJ_per_K2_per_mol_of_atoms": 0.38, "density_g_per_cm3": 5.62, "volume_Å3_per_atom": 26.55, "magnetic_order": "none", "dimensions_of_bonding": 3, "is_polar": true, "nearest_neighbours_Å": {"Ge–Se": 2.43, "In–Se": 2.62, "Ag–Se": 2.63}, "neighbours": {"Ag": "4 Se (3 at 2.63 and 1 at 2.68 Å) [AgSe₄ tetrahedron, angles 104 to 117°]", "In": "4 Se (1 at 2.62, 2 at 2.63 and 1 at 2.66 Å) [InSe₄ tetrahedron, angles 105 to 122°]", "Ge": "4 Se (1 at 2.43, 1 at 2.45 and 2 at 2.48 Å) [GeSe₄ tetrahedron, angles 104 to 123°]", "Se1": "1 Ge at 2.45 Å, 1 In at 2.62 Å and 2 Ag at 2.63 Å", "Se2": "1 Ge at 2.43 Å, 2 Ag at 2.63 Å and 1 In at 2.66 Å", "Se3": "1 Ge at 2.48 Å, 1 In at 2.63 Å and 2 Ag at 2.63 and 2.68 Å"}, "lowest_mixture_of_other_formulas": [{"formula": "AgInGeSe4", "space_group": "I-4", "share_of_atoms": 0.875, "formation_energy_eV_per_atom": -0.435, "structure_is_from": "the Materials Project"}, {"formula": "Ag", "share_of_atoms": 0.125}], "energy_above_that_mixture_meV_per_atom": 96}, "notes_on_the_results": {"notes": ["Through its 4 Se, Ag shares corners with 4 Ag (Ag–Se–Ag 107 to 118°), 4 In and 4 Ge. Through its 4 Se, In shares corners with 8 Ag and 4 Ge. Through its 4 Se, Ge shares corners with 8 Ag and 4 In.", "No lower state came from starting with parallel spins. The first, coarse run had moments, which died in the relaxation.", "Its electrons could fill whole bands, but these overlap the next by at least 1.48 eV."], "on_the_method": {"known_error": "On compounds with a large volume per atom in our tests, it missed measured formation enthalpies by 0.06 eV per atom and volumes by 1.7% on average. Its competing phases and elements may have used any of our builds. Put on one zero, their energies agreed within 0.13 meV per atom in nine of ten, but about one magnetic run in fifty ended in another state."}}, "run_times": {"relaxation_and_ground_state": ["The learned potential PET-MAD, first guess at the structure, which DFT may not use (16 atoms): 16 s on 4 vCPUs (AMD EPYC).", "r²SCAN+rVV10 single point, 2 runs (16 atoms): 30 s (72 k-points, light settings) and 38 s (24 k-points, spin-polarised) on 4 vCPUs (AMD EPYC).", "r²SCAN+rVV10 single point, 3 runs (16 atoms): from 14 s (72 k-points, spin-polarised, light settings) to 22 s (200 k-points) on 16 vCPUs (AMD EPYC), summing to 51 s.", "r²SCAN+rVV10 relaxation, 2 runs (16 atoms, 96 k-points, spin-polarised, 6 steps): 33 to 59 s each on 16 vCPUs (AMD EPYC).", "r²SCAN+rVV10 single point with band energies (16 atoms, 120 k-points, bands at 116 k-points): 66 s on 16 vCPUs (AMD EPYC).", "Together these used 61 vCPU-minutes."]}}